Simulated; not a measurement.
{"formula": "CsPbAlSe3", "space_group": "Cmcm", "property": "electric field gradients and quadrupole couplings", "method": {"name": "r²SCAN+rVV10", "program": "dft", "known_error": "In our tests on 74 crystals, 83 quadrupole couplings of various elements lay typically 10% from the measured ones, and within 25% four times in five, though small ones can be far off."}, "notes": ["The gradients are for atoms at rest. Vzz is the tensor's principal value of largest size. A coupling is the size of eQVzz/h, for the isotope's tabulated quadrupole moment Q (Stone, IAEA, INDC(NDS)-0833, 2021). A site's number counts its element's sites in the structure's order.", "Spin–orbit coupling is left out, which can move the gradients at and beside Pb. In our tests it moved some heavy elements' by next to nothing, and Bi's in Bi₂Se₃ by over half.", "We haven't compared a gradient at Pb with measurement, so the known error doesn't cover it.", "The remaining notes are on the crystal's structure and ground state.", "Without spin–orbit coupling, the gap in r²SCAN+rVV10 of a compound of Pb, Bi or Po can be far wider than the real one, as it is in PbTe and Bi₂Te₃.", "With spin–orbit coupling a gap in r²SCAN+rVV10 is usually too narrow, so it needn't be nearer the real one than the gap without."], "caution": "Some of these results are doubtful; see the notes after them.", "values": {"sites": {"Cs": {"Vzz_1e21_V_per_m2": 4.88, "asymmetry": 0.83, "isotope": "133Cs", "quadrupole_coupling_size_MHz": 0.405, "highest_NQR_line_MHz": 0.08}, "Pb": {"Vzz_1e21_V_per_m2": 14.5, "asymmetry": 0.07}, "Al": {"Vzz_1e21_V_per_m2": -3.09, "asymmetry": 0.27, "Vzz_axis": "along c", "isotope": "27Al", "quadrupole_coupling_size_MHz": 10.9, "highest_NQR_line_MHz": 3.24}, "Se1": {"Vzz_1e21_V_per_m2": 11.8, "asymmetry": 0.64}, "Se2": {"Vzz_1e21_V_per_m2": 10.4, "asymmetry": 0.81}}}, "structure": {"cell": {"a": 4.147, "b": 15.993, "c": 11.827}, "sites": [["Cs", "4c", 0, 0.2695, 0.25], ["Pb", "4a", 0, 0, 0], ["Al", "4c", 0, 0.5514, 0.25], ["Se", "4c", 0, 0.9579, 0.25], ["Se", "8f", 0, 0.3727, 0.5803]], "relaxed_in": "r²SCAN+rVV10", "starting_structure": "a calculated one from the Open Quantum Materials Database"}, "ground_state": {"method": "r²SCAN+rVV10", "program": "dft", "energy_above_hull_meV_per_atom": 81, "magnetic_order": "none"}, "notes_on_the_results": {"notes": ["By Löwdin's projections, Al's p orbital along the axis of Vzz holds 0.60 electrons, and the two across it 0.54 each on average. These counts move charge from anions to cations, so they compare only between sites with like neighbours, and to about 0.03 electron. In our tests an imbalance of under 0.2 electron followed the gradient poorly.", "Where the asymmetry is near 1, Vzz's sign and axis say little."]}, "run_times": {"this_property": ["r²SCAN+rVV10 single point with electric field gradients (12 atoms, 120 k-points): 36 s on 4 vCPUs (Intel Xeon).", "r²SCAN+rVV10 single point (12 atoms, 120 k-points): 40 s on 4 vCPUs (Intel Xeon).", "Together these used 5.1 vCPU-minutes."]}}